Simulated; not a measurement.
{"formula": "Rb2CdCl4", "space_group": "I4/mmm", "property": "point defect", "of": {"defect": "interstitial Rb"}, "method": {"name": "r²SCAN+rVV10 supercell at one k-point, searched from several starting structures in PBEsol, corrected for its size, and set against HSE06's band edges", "program": "VASP 6.6.1, with our DFT code for the band edges and the permittivity, and pydefect 0.10.1 for the correction"}, "notes": ["Charges from +1 to −1 were calculated, in a supercell of 56 atoms whose images lie 10.3 Å apart. There, at one mean-value k-point, away from Γ, VASP relaxed six defect structures with PBEsol, and then, with r²SCAN+rVV10, the best at each charge that the defect held. A relaxation stops, often at its first step in the second functional, once it is predicted to gain under 4 meV more in the first or 8 meV in the second, and that gain is counted. One that runs out of steps may have up to 50 meV left. The size correction (after Kumagai and Oba) uses a static permittivity of 5.1 to 11.2 by axis.", "Only its likeliest places were calculated, so a lower one may have been missed. Only the nearest neighbours are listed, so longer bonds may be left out. HSE06 often makes so wide a gap too narrow, by a few tenths of an eV or, in the widest, by over 2 eV, so levels may lie further from one edge or both than is given, and one just inside the true gap may be missed. The edges' error also passes into the formation energies of charged states, and of those with a shallow or localised carrier.", "The remaining notes are on the crystal's structure and ground state.", "The gap of a halide in r²SCAN+rVV10 is typically 25 to 35% too narrow, by our tests."], "caution": "Some of these results are doubtful; see the notes after them.", "structure": {"cell": {"a": 5.17, "c": 16.116}, "sites": [["Rb", "4e", 0, 0, 0.3605], ["Cd", "2a", 0, 0, 0], ["Cl", "4c", 0, 0.5, 0], ["Cl", "4e", 0, 0, 0.1613]], "relaxed_in": "r²SCAN+rVV10", "starting_structure": "a calculated one from the Materials Project"}, "values": {"host_band_gap_eV": 4.58, "stable_charges": [1, 0], "further_charges_may_be_stable": true, "transition_levels": [{"charges": "+1/0", "above_valence_band_eV": null, "below_conduction_band_eV": null}], "formation_energy_with_fermi_level_at_valence_band_top_eV": {"+1": -2.24, "0": null}, "formation_energy_with_fermi_level_in_mid_gap_eV": 0.05, "growth_for_these_energies": {"favours_the_defect": "most", "chemical_potentials_from_elements_at_0_K_eV": {"Rb": -2.36}, "in_equilibrium_with": ["the phases into which the crystal would decompose, in its place", "elemental Cd", "solid Rb₄CdCl₆ from the Materials Project", "solid RbCdCl₃ from the Materials Project"]}, "opposite_growth": {"chemical_potentials_from_elements_at_0_K_eV": {"Rb": -3.42}, "in_equilibrium_with": ["the phases into which the crystal would decompose, in its place", "Cl₂ gas at 1000 K and 1 bar", "solid Rb₄CdCl₆ from the Materials Project", "solid RbCdCl₃ from the Materials Project"], "adds_to_formation_energy_eV": 1.06}, "unpaired_electrons": {"+1": 0, "0": 1}}, "ground_state": {"method": "r²SCAN+rVV10", "program": "our DFT code", "energy_above_hull_meV_per_atom": 16, "magnetic_order": "none"}, "notes_on_the_results": {"notes": ["Aligned by the mean electrostatic potential, HSE06's valence-band top lies 0.51 eV below r²SCAN+rVV10's, and its conduction-band bottom 0.25 eV above r²SCAN+rVV10's, whose gap is 3.82 eV with the supercell's settings. Unless it is said below, a deep level stays put while those edges move, so its depth changes by that edge's shift.", "It isn't known whether the defect can turn negative.", "At a charge of +1, it has 6 Cl at 3.21 to 3.43 Å and 4 Rb at 3.58 Å. At a charge of 0 the defect has the localised electron. 30% of its orbital is on one Cd, with 31% in all on three more Cd, up to 7.3 Å away. The first Cd's 6 bonds to Cl, of 2.57 to 2.66 Å, lengthen by between 0.05 and 0.25 Å.", "These energies put the crystal 16 meV per atom above its competing phases of other formulas, which is within the functional's error, so it is taken as level with them, which narrows the chemical potentials' range or fixes them. From its element at 0 K, whatever else that would form, it costs 2.36 eV less.", "The following capture's numbers are only for information, and aren't settled, since the energy of one of its two charges isn't. At a charge of 0 the defect can capture a hole from the valence-band top, which frees 4.14 eV. The atoms then move, by 3.2 amu^½ Å in mass-weighted distance, and give 0.84 eV to phonons, so the emission peaks at 3.30 eV. Of that relaxation, 0.38 eV is the correction for the cell's size, mostly for the ions' polarisation beyond it. The motion and its forces are only those within the cell. By the forces that set off that motion, the phonons' mean energy is 26 meV, and so the Huang–Rhys factor is 32. That makes the band 0.35 eV wide at half its height in the cold, and 0.51 eV at 300 K. The two states' parabolas cross 3.2 eV up, which is the classical barrier to capture without light. Any error in HSE06's gap passes into these energies.", "At a charge of 0 the electron is loosely trapped. In our tests such ones came out up to 1.1 eV deeper than in HSE06, so that charge's energy and levels aren't settled.", "These numbers aren't settled, and are only for information. With the Fermi level at the valence-band top, the formation energy came out at 1.90 eV at a charge of 0. A localised carrier's energy is from an orbital of the distorted cell without it, and moves with its band edge from r²SCAN to HSE06. Counted from the valence-band top, the runs put the level (+1/0) at 4.14 eV.", "Cl₂ is taken as no richer than at 1000 K and 1 bar, and all else is at 0 K. With the Fermi level less than 2.24 eV above the valence-band top its energy is below zero, so it would form until it had pushed the Fermi level back.", "The remaining notes are on the crystal's structure and ground state.", "Learned potentials relaxed some other structures of this formula and put them higher, and DFT didn't calculate them, so one may still be lower."], "on_the_method": {"known_error": "This sort of defect wasn't checked systematically, but donors' levels deeper than 0.1 eV were 0.4 eV from measured ones on average, and anion vacancies' 0.6 eV; formation energies were 0.5 eV off for Schottky and Frenkel pairs, nearly all in halides, and a like calculation of neutral oxygen vacancies was 0.8 eV off."}}, "run_times": {"this_property": ["Our DFT code, r²SCAN single point, 2 runs (7 atoms): 6 s (75 k-points) and 11 s (200 k-points) on 4 vCPUs (AMD EPYC).", "Our DFT code, r²SCAN single point with band energies, 2 runs (7 atoms, 75 k-points): 8 s (bands at 14 k-points) and 11 s (bands at 50 k-points) on 4 vCPUs (AMD EPYC).", "Our DFT code, HSE06 single point with band energies (7 atoms, 32 k-points, bands at 2 k-points): 21 s on 16 vCPUs (AMD EPYC).", "Our DFT code, r²SCAN single point with band energies (7 atoms, 147 k-points, bands at 4 k-points): 11 s on 4 vCPUs (AMD EPYC).", "Our DFT code, r²SCAN DFPT Γ-point phonons, permittivity and Born charges with their ground state (7 atoms, 75 k-points, further k-points of its own for the field's response): 26 s on 16 vCPUs (AMD EPYC).", "pydefect, finite-size charge corrections, 9 runs: 2 to 3 s each on 4 vCPUs (AMD EPYC), summing to 19 s.", "Its runs, timed or not, include those on the perfect crystal, and any on an element, but not those behind its hull of competing phases."]}}